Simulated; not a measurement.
{"formula": "HfCr2", "space_group": "Fd-3m", "property": "surface energy and work function", "of": {"face": "(1 1 1)", "termination": "half a plane of Cr, with Hf at 0.52 Å beneath it as cut"}, "method": {"name": "r²SCAN on a slab", "program": "dft", "known_error": "In our r²SCAN tests on four faces of Fe and Ni, work functions were 0.25 to 1.0 eV too low, and Fe's mean surface energy matched measurement; other magnets' are untested."}, "notes": ["The slab was started in the crystal's magnetic order, and no other was tried at the face.", "The surface stress is rough: in our test on one face of a metal, it went from 0.8 to 1.9 N/m with the mesh and the thickness.", "The moments are sizes, for each element's outermost atoms, however deep those lie. Each is within a sphere whose radius is about 0.4 of its atom's shortest bond, so a change in that bond at the face changes the value by that alone.", "The cut leaves half of one plane on each side, and a face that ends in a whole plane can have very different values.", "The cut breaks 39.9 Hf–Cr (2.94 to 3.05 Å), 13.3 Cr–Cr (2.52 to 2.60 Å) and 13.3 Hf–Hf (3.13 Å) bonds per nm², for the two new faces together.", "The slab is bare and stoichiometric. A learned potential (PET-OMat) chose its cut and starting positions, from which r²SCAN relaxed it. A reconstruction may have been missed, and no other thickness was tried.", "The values leave out spin–orbit coupling.", "The remaining notes are on the crystal's structure and ground state.", "r²SCAN puts the magnetic metals Cr, Fe and Co too low in energy beside many of their compounds, so one that has been made can seem unstable, most of all where that element is among its competing phases.", "r²SCAN can give a metal moments that are too large, or that the real one lacks, and can choose the wrong order."], "caution": "The crystal's structure or ground state is in some doubt; see the notes after the results.", "values": {"surface_energy_J_per_m2": 2.52, "work_function_eV": 3.31, "tensile_surface_stress_averaged_over_directions_N_per_m": -0.4, "outer_atoms_move_out_from_slab_middle_A": {"Cr": 0.16}, "moment_within_spheres_of_topmost_atoms_μB": {"Cr": 3.58}, "their_moment_within_spheres_in_the_crystal_μB": {"Cr": 2.1}}, "structure": {"origin_choice": 2, "cell": {"a": 7.223}, "sites": [["Hf", "8a", 0.125, 0.125, 0.125], ["Cr", "16d", 0.5, 0.5, 0.5]], "relaxed_in": "r²SCAN", "starting_structure": "a calculated one from the Materials Project", "slab": {"atoms": 72, "thickness_A": 12.5, "surface_cell": {"a": 8.97, "b": 10.07, "gamma": 90.0}}}, "ground_state": {"method": "r²SCAN", "program": "dft", "energy_above_hull_meV_per_atom": 85, "magnetic_order": "antiferromagnetic"}, "notes_on_the_results": {"notes": ["Another cut of this face gives 2.27 J/m², as the mean of its two sides.", "The remaining notes are on the crystal's structure and ground state.", "In its magnetic order, a distortion strains the crystal by up to 2.7% and shifts atoms by up to 0.03 Å, which is averaged out in the structure that is given."]}, "run_times": {"this_property": ["The learned potential PET-OMat, first guess at the structure, which DFT may not use (12 atoms): 11 s on 4 vCPUs (Intel Xeon).", "The learned potential PET-OMat, screening and relaxations of candidate slabs, 4 runs (at most 96 atoms): from 47 s (1 face) to 5.1 min (7 faces) on 16 vCPUs (AMD EPYC), summing to 10 min.", "r²SCAN relaxation in a fixed cell, 6 runs (spin-polarised, cell with vacuum): from 4.6 min (24 atoms, 64 k-points, 8 steps) to 14 min (72 atoms, 24 k-points, 9 steps) on 16 vCPUs (AMD EPYC), summing to 55 min.", "r²SCAN relaxation in a fixed cell (72 atoms, 20 k-points, spin-polarised, cell with vacuum, 8 steps): 12 min on 32 vCPUs (AMD EPYC).", "r²SCAN single point, 12 runs (spin-polarised): from 40 s (12 atoms, 1,089 k-points) to 13 min (72 atoms, 42 k-points, cell with vacuum) on 16 vCPUs (AMD EPYC), summing to 64 min.", "r²SCAN single point, 2 runs (12 atoms, spin-polarised): 6 s (1,144 k-points) and 8 s (1,232 k-points) on one H100 GPU.", "Together these used 41 vCPU-hours and 15 s of an H100.", "These runs were for 7 cuts of its faces together."]}}